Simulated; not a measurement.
{"material": "amorphous Zn₇₆In₂₄ oxide", "nominal_atomic_percent": {"In": 11.32, "O": 52.83, "Zn": 35.85}, "how_its_cells_were_made": "The learned potential PET-MAD-S 1.6 cooled 6 melts of about 102 atoms (starting temperature 2500 to 3000 K) at 57 to 170 K/ps, with its pressure corrected to DFT's, to 45% of their starting temperature, and then to 300 K in a few ps. VASP, in r²SCAN+rVV10 without spin, then relaxed each glass's atoms and volume at 0 K. Springs kept the hot anions from pairing. So fast a quench leaves more disorder than a real glass has, and the composition may really crystallise or unmix.", "cells": 6, "density": {"method": "The volume that VASP's r²SCAN+rVV10 gave after the learned potential's quench.", "known_error": "It was 4% from the measured density (root mean square) in 45 oxide glasses and dense films.", "g_per_cm3": 6.05}, "thermal_conductivity": {"method": "Calculated by the harmonic theory of Allen and Feldman, in r²SCAN+rVV10 without spin, by our plane-wave PAW DFT code. That relaxed each cell's atoms again at its volume, to 0.003 eV/Å, and found its force constants by perturbation theory, at 500 eV and Γ. They were interpolated to 4×4×4 wavevectors, with the long-ranged forces of the Born charges. A mode's diffusivity sums its couplings to the others by the heat flux, and we gave that sum's delta function a Gaussian's standard deviation of 0.89 to 0.95 meV, which is four spacings of the lower half of the modes. The modes have Bose–Einstein statistics, and the structure is frozen at every temperature. Anharmonicity, the long free paths of sound waves, any electrons' heat and a film's interfaces are left out.", "known_error": "It usually reads low, and it failed its check on films. For about 55 bulk oxide glasses at room temperature, it gave a median 0.8 of the measured value, and 0.65 to 1.1 for eight in ten. About a quarter of those were measured as diffusivities, which we multiplied by our own heat capacities. For 19 oxide and nitride films the median was 0.8 too, but that range was 0.5 to 1.6, and it predicted the changes between one laboratory's films no better than assuming none. In–Zn and In–Ga–Zn oxides read 0.45 to 0.75, and no oxide of Hf or Zr could be checked. Other temperatures are nearly unchecked, and the cold values can be much lower still, as Si₃N₄'s was at 100 K.", "numerical_tests": "In tests on three to fourteen oxide cells each, other k-points, a higher cutoff or HSE06 moved the value at 300 K by under 2%. Twice the atoms moved Al₂O₃'s by 2%, and SiO₂'s by −1 ± 8%. VASP's force constants, with our own sum, agreed within 3% in two cells.", "cautions": ["Some of these results are doubtful; see the notes after them."], "at_300_k_w_per_m_k": 0.796, "its_standard_error_over_the_cells": 0.008, "by_cell_at_300_k_w_per_m_k": {"1": 0.765, "2": 0.796, "3": 0.8, "4": 0.813, "5": 0.784, "6": 0.815}, "thermal_diffusivity_at_300_k_mm2_per_s": 0.293, "by_temperature_w_per_m_k": {"100 K": 0.481, "150 K": 0.612, "200 K": 0.698, "250 K": 0.756, "300 K": 0.796, "400 K": 0.842, "500 K": 0.867, "600 K": 0.881}, "notes_on_the_results": {"cautions": ["In cell 5, the Bragg reflections are near or over our limit for a glass, so there may be some crystalline order."]}}, "minimum_thermal_conductivity": {"method": "Cahill and Pohl's formula, for comparison, with the speeds of sound from Voigt's averages of VASP's r²SCAN+rVV10 elastic constants. For those a learned potential proposed how the ions follow a strain.", "known_error": "For about 75 oxides and nitrides, the value at 300 K was a median 1.0 times the measured one, and 0.7 to 1.6 for eight in ten. Such cells' Young's moduli average about a fifth under the measured ones, so the speeds are probably a tenth low.", "longitudinal_and_transverse_speeds_km_per_s": [5.14, 2.47], "at_300_k_w_per_m_k": 0.93, "at_high_temperature_w_per_m_k": 1.1}, "thermodynamics": {"method": "Our harmonic sums over the same r²SCAN+rVV10 modes of our DFT code, at constant volume.", "known_error": "They weren't checked against measurements. They leave out anharmonicity, expansion, the glass transition and the configurational entropy.", "heat_capacity_j_per_g_k": {"100 K": 0.213, "150 K": 0.302, "200 K": 0.368, "250 K": 0.416, "300 K": 0.449, "400 K": 0.489, "500 K": 0.51, "600 K": 0.523}, "vibrational_entropy_at_300_k_j_per_k_and_mole_of_atoms": 23.5, "zero_point_energy_mev_per_atom": 57.6}, "vibrations": {"method": "Our sums over the same harmonic r²SCAN+rVV10 modes and Allen–Feldman diffusivities of our DFT code, with the cells pooled. A participation ratio is 1 where all atoms share a mode's energy equally.", "known_error": "They weren't checked against measurements. In four cells of various glasses, VASP's wavenumbers agreed within about 5 cm⁻¹ (root mean square). So small a cell describes the lowest band poorly, and overstates a localised mode's participation ratio.", "columns": ["per cent of the modes", "their mean diffusivity in mm²/s", "per cent of the conductivity at 300 K", "their mean participation ratio at Γ", "per cent of the infrared intensity at Γ, by the Born charges of every cell"], "by_wavenumber_per_cm": {"0 to 50": [2.0, 0.822, 6.8, 0.16, 0.2], "50 to 100": [11.3, 0.422, 19.9, 0.31, 1.1], "100 to 150": [14.7, 0.385, 23.1, 0.35, 1.7], "150 to 200": [9.5, 0.369, 14.0, 0.37, 2.6], "200 to 250": [8.8, 0.257, 8.7, 0.37, 4.6], "250 to 300": [5.7, 0.132, 2.8, 0.28, 7.1], "300 to 350": [5.9, 0.155, 3.2, 0.22, 16.3], "350 to 400": [6.6, 0.206, 4.4, 0.24, 23.3], "400 to 450": [7.2, 0.218, 4.7, 0.25, 18.3], "450 to 500": [7.6, 0.218, 4.6, 0.27, 11.1], "500 to 550": [7.2, 0.211, 3.9, 0.25, 6.4], "550 to 600": [7.0, 0.166, 2.7, 0.2, 4.0], "600 to 650": [5.0, 0.101, 1.1, 0.14, 2.1], "650 to 700": [1.4, 0.029, 0.1, 0.04, 0.9], "700 to 750": [0.1, 0.003, 0.0, 0.02, 0.1]}}, "dielectric_response": {"method": "Perturbation theory in r²SCAN+rVV10 by our DFT code, on a shifted 2×2×2 mesh, with the ions' part from the harmonic modes at Γ. One soft mode can dominate that part in a cell, so these are medians over every cell.", "known_error": "These weren't themselves checked against measurements. In 356 oxide cells both constants were a median 2% above those of a method in VASP, whose static constant erred by about 25% against measured oxides. That one was 1.6 to 1.8 times too high for five of nine films with much La or Zr, and only 0.4 to 0.6 of the four highest measured constants, those of Nb₂O₅, SrTa₂O₆, LaLuO₃ and a bismuth borate.", "electronic_dielectric_constant": 4.53, "static_dielectric_constant": 13.9, "mean_born_charges_e": {"In": 3.18, "O": -2.11, "Zn": 2.11}}, "notes_on_the_results": {"remarks": ["1 of the 6 melts showed Bragg peaks at first, and ended amorphous only when cooled again, faster."]}, "run_times": ["r²SCAN+rVV10 relaxation, perturbation theory with a field and Allen–Feldman sums in our DFT code, 6 runs (95 to 104 atoms): 468 to 1,428 s each on 16 vCPUs (AMD EPYC, Intel Xeon)."]}